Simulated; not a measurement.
{"formula": "Li2EuGeS4", "space_group": "I-42m", "property": "relaxed structure and ground state", "method": {"name": "r²SCAN", "program": "ABINIT 10.8.3", "in_general": "The crystal is relaxed with density functional theory in ABINIT, a plane-wave PAW code, using r²SCAN, a meta-GGA functional, with spin. DFT starts from a learned potential's guess (PET-MAD or PET-OMat) where that lies near the starting structure, and from the starting structure too where the guess goes far. A few collinear magnetic orders are tried wherever a moment survives, and the relaxation keeps the starting symmetry unless such an order lowers it. All this is at 0 K, for perfectly ordered crystals, without zero-point energy, spin–orbit coupling, a Hubbard U or long-range dispersion forces. ABINIT's PAW files are the JTH set, which was made with PBE.", "caveats": ["r²SCAN can make the volume of a compound of divalent Eu 5% too small. It also binds trivalent Eu too weakly, by about 0.6 eV for each Eu atom beyond its usual error, in our test against measurement."]}, "notes": ["r²SCAN can make the volume of a compound of divalent Eu 5% too small. It also binds trivalent Eu too weakly, by about 0.6 eV for each Eu atom beyond its usual error, in our test against measurement."], "caution": "Some of these results are doubtful; see the notes after them.", "values": {"volume_Å3_per_atom": 20.47, "density_g_per_cm3": 3.72, "band_gap_eV": 0.11, "least_direct_gap_eV": 0.23, "magnetic_order": "ferromagnetic", "net_spin_moment_μB_per_formula_unit": 7.0, "largest_atomic_spin_moment_μB": 6.82}, "structure": {"cell": {"a": 6.534, "c": 7.672}, "sites": [["Li", "4d", 0, 0.5, 0.25], ["Eu", "2a", 0, 0, 0], ["Ge", "2b", 0, 0, 0.5], ["S", "8i", 0.1981, 0.1981, 0.3353]], "relaxed_in": "r²SCAN", "starting_structure": "a measured one from the Crystallography Open Database", "before_relaxation": {"space_group": "I-42m", "cell": {"a": 6.545, "c": 7.696}, "sites": [["Li", "4d", 0, 0.5, 0.25], ["Eu", "2a", 0, 0, 0], ["Ge", "2b", 0, 0, 0.5], ["S", "8i", 0.1964, 0.1964, 0.3364]]}}, "measured": ["Measured at an unlisted temperature: a = 6.545 Å and c = 7.696 Å (Aitken et al., Chemistry of Materials, 2001; COD 4000111). The relaxed volume is 0.7% smaller. In the measured cell, the relaxed fractional coordinates put every atom within 0.02 Å of its measured place."], "notes_on_the_results": {"notes": ["Relaxed Li₂EuGeS₄: space group I-42m, 8 atoms in the primitive cell, 20.47 Å³ per atom, 3.72 g/cm³", "Neighbours: Li has 4 S at 2.45 Å [LiS₄, with angles of 94 and 149°]. Eu has 8 S (4 at 3.06 and 4 at 3.16 Å) [EuS₈ triangular dodecahedron]. Ge has 4 S at 2.22 Å [GeS₄ tetrahedron]. S has 1 Ge at 2.22 Å, 2 Li at 2.45 Å and 2 Eu at 3.06 and 3.16 Å. The shortest Li–Eu distance is 3.79 Å, Li–Ge 3.79 Å, Li–Li 3.84 Å and Eu–Ge 3.84 Å.", "Magnetism: undecided, since the lowest states are too close to rank with confidence. One has opposed spins and no net moment, and the results here are for another, which is ferromagnetic, with a net moment of 7.00 μB per formula unit (μ₀M = 0.498 T). The pairs that S bridges at over 140° are Eu–S–Eu at 6.00 Å (150°). The moments within atomic spheres, whose radii are about 0.4 of each atom's shortest bond and so grow with it, are Eu 6.82 μB.", "No state is clearly lower than this one, of those found from five collinear starts. On the structure relaxed from parallel spins, rougher runs with fewer k-points give the states these energies in meV per Eu, by the share of Eu–Eu pairs that are opposed: half at 6.00 Å and all at 6.53 Å, −2.3; half at 6.00 Å and half at 6.53 Å, −1.3; parallel, 0; all at 6.00 Å and none at 6.53 Å, +16.1. With the full k-points, and relaxed only where that promised a gain, the best other state lies 0.5 meV per Eu lower. That is within these runs' error, and here parallel spins are shown. The list leaves out further states, from +23 up.", "By our own fit to the orders' energies, the couplings compete. So a non-collinear order, which this search leaves out, is likely to be lower.", "Band gap (r²SCAN): 0.11 eV, from the top of the valence bands at the zone-boundary point k = (0.5, 0, 0.5) in the majority spin to the bottom of the conduction bands at the zone-boundary point k = (0, 0, 1) in the other. The least direct gap within one spin is 0.23 eV, at the zone-boundary point k = (0, 0, 1). But r²SCAN puts europium's filled 4f states too high, so the real gap may be much wider. Here k is in the reciprocal axes of the conventional cell."], "on_the_method": {"caveats": ["The least direct gap within one spin is 0.23 eV, at the zone-boundary point k = (0, 0, 1). But r²SCAN puts europium's filled 4f states too high, so the real gap may be much wider."]}}, "run_times": {"this_calculation": ["The learned potential PET-OMat, first guess at the structure, which DFT may not use (8 atoms): 9 s on 4 vCPUs (Intel Xeon).", "ABINIT, r²SCAN single point, 10 runs (spin-polarised): from 4.6 min (8 atoms, 4×4×4 k-mesh, light settings) to 2.7 h (32 atoms, 16 k-points, light settings) on 16 vCPUs (AMD EPYC), summing to 6.2 h.", "The learned potential PET-OMat, finite-difference Hessian to precondition DFT's relaxation (8 atoms): 12 s on 4 vCPUs (Intel Xeon).", "ABINIT, r²SCAN relaxation (8 atoms, 75 k-points, spin-polarised, 6 steps): 31 min on 16 vCPUs (AMD EPYC).", "ABINIT, r²SCAN single point with band energies, 2 runs (8 atoms, 128 k-points, spin-polarised): 16 min (bands at 94 k-points) and 28 min (bands at 119 k-points) on 16 vCPUs (AMD EPYC).", "Together these used 119 vCPU-hours."]}}